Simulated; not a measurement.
{"material": "amorphous SiO₂/largely crystalline HfO₂ with an oxide layer of Ga, at 3.6×10¹⁴ cations/cm²", "family": "thinner and thicker dipole layers between amorphous silica and largely crystalline hafnia", "design": {"dopant": "Ga", "codopant": null, "share": 50, "cations": 4}, "added_cations_1e14_per_cm2": {"Ga": 3.63}, "method": "Learned potentials made this structure. NEP89 quenched the two films, and PET-MAD relaxed them, and then, with every mass set to 25 u, melted the middle of the stack at 5000 K, held it at 3200 K for 4.5 ps, cooled it to 1400 K in 9 ps and then to 100 K, and relaxed it. r²SCAN at 500 eV (PAW, Γ point, dipole correction) then relaxed it for up to 12 steps, towards 0.12 eV/Å. Atoms tagged 0 stayed where the potentials put them, and those tagged 2 moved as one body. The undoped stacks' and crystalline oxides' values were calculated beforehand in the DFT code, with the same PAW files. A threshold shift is the vacuum step of a blank, which is the same stack with a layer of HfO₂, less this stack's. The blank's layer has as many cations as this one. What HSE06 adds to the blank is taken from a blank with eight. No cell was tested for whether bonds still join the silica to the hafnia.", "check_against_measurements": "At this dose the method failed its check. With La, Al and Y, mean shifts from the blank were 0.165 V off, where predicting no shift gives 0.166, though the three came out in the measured order. From the stack with no layer, which wasn't the check's zero, they were 0.05 V off. The measured values were interpolated or scaled from other doses, and the other elements and quantities are unchecked at this one. No measured shift was compared for Ga.", "limits": "There is no silicon channel, gate metal or fixed charge, and the layer was put at the interface by hand. The potentials have no explicit long-range electrostatics. PET-MAD's energies favour large dipoles more than r²SCAN's do, so it probably exaggerates differences between layers. The slab's free faces can set its gap. The melt's height is fixed by an assumed volume for each oxide, which the added thickness mostly repeats.", "note": "This is one small glass. Its step scatters from glass to glass by 0.6 to 1.2 V, depending on the layer, so only the mean of many is a prediction. A state's shares are as the DFT code divides it among the atoms, and another division would give other shares.", "zero_of_the_shifts": "The blank only adds HfO₂ to HfO₂, which should shift nothing, yet its vacuum step lies 0.21 ± 0.05 V from that of the stack with no layer, for an unknown cause. So the zero of these shifts is unsure by about that much, and those from the blank were mostly more negative than the measured ones.", "threshold_shift_of_all_cells_V": {"mean": 0.1, "standard_error": 0.074, "cells": 126, "mean_from_the_stack_with_no_layer": 0.311}, "r2SCAN": {"vacuum_step_hafnia_less_silica_eV": -2.36, "slab_gap_eV": 3.783, "highest_filled_state_shares": {"O": 0.95, "Si": 0.03, "Hf": 0.01, "Ga": 0.02}, "lowest_empty_state_shares": {"O": 0.51, "Si": 0.0, "Hf": 0.49, "Ga": 0.0}, "threshold_shift_V": 0.466, "largest_force_left_eV_per_angstrom": 0.115, "dopants": {"Ga": {"effective_coordination_number": 4.0, "oxygen_bond_angstrom": 1.858, "share_of_its_oxygens_on_Si": 0.5, "share_of_its_oxygens_on_Hf": 0.57}}, "Si_O_Si_bridges": 42, "oxygens_on_one_Si": 12, "O_O_bonds": 0}, "structure_from_the_learned_potentials": {"cell_angstrom": [10.5, 10.5, 27.0], "elements": "O O O Si O Si O Si O O O Si Si O Si O Si O O Si O O O Si Si O O O Si Si O Si O Si O Si O Si O Si O O Si O Si O O O O Si O O O O O O O O O O Si O Si O Si O O O O O Si O O O O O Hf O Hf Hf Hf Hf O O O O Hf O O Hf O O Hf O O Hf O O Hf O O O Hf O O O O Hf O Hf Hf O O O Hf O Hf O Hf O Hf O O Hf O O O O O O O O O O Hf Hf O Hf O Hf O O Hf O Ga O O Ga O O O Ga O Ga", "tags": "0001011001011100000101101101110001101010100110110100101011000011010100011111211122112121222222122211211121212212221112121112222121121121221221121111111111", "positions_angstrom": [[5.747, 2.725, 7.365], [1.735, 3.892, 5.396], [0.318, 4.396, 7.543], [6.504, 2.792, 8.834], [6.294, 5.914, 7.225], [4.967, 3.192, 11.698], [2.029, 4.281, 9.539], [0.259, 4.372, 5.916], [9.318, 0.576, 5.135], [1.566, 8.081, 12.521], [5.131, 6.697, 5.129], [0.295, 8.702, 11.729], [0.654, 4.956, 8.983], [1.133, 4.71, 12.033], [8.843, 1.992, 5.795], [10.344, 5.91, 5.512], [7.461, 5.685, 8.327], [9.013, 8.357, 5.775], [1.593, 8.544, 7.499], [6.716, 7.998, 10.353], [6.5, 4.325, 5.174], [5.482, 8.694, 9.569], [0.174, 10.309, 12.079], [5.953, 2.95, 5.776], [1.454, 8.046, 9.039], [0.109, 6.391, 14.118], [3.918, 0.04, 8.362], [10.001, 4.511, 10.052], [10.18, 4.02, 11.6], [4.159, 8.916, 8.726], [9.634, 3.344, 5.305], [9.035, 6.769, 5.977], [1.346, 0.962, 8.167], [2.494, 4.551, 11.049], [6.361, 7.62, 11.879], [6.416, 5.857, 5.596], [0.45, 8.722, 10.097], [2.049, 9.017, 6.016], [7.207, 1.332, 9.131], [10.226, 0.905, 8.198], [7.191, 6.613, 9.621], [4.352, 7.884, 7.468], [3.193, 3.701, 6.124], [0.967, 6.519, 8.948], [8.496, 3.823, 17.156], [0.735, 9.336, 5.159], [2.934, 8.342, 9.617], [3.184, 5.911, 11.506], [9.304, 1.963, 7.364], [7.282, 0.278, 10.385], [8.743, 6.346, 7.549], [9.842, 10.011, 7.471], [8.963, 4.423, 12.512], [4.4, 3.028, 5.211], [9.477, 7.88, 12.163], [3.531, 5.275, 6.605], [5.601, 3.027, 10.185], [1.961, 4.723, 14.801], [7.236, 1.981, 5.46], [2.794, 10.474, 6.124], [9.833, 9.723, 5.871], [7.792, 6.409, 5.021], [9.926, 1.01, 11.345], [5.98, 0.294, 11.298], [3.943, 6.858, 6.232], [9.861, 0.929, 9.743], [7.516, 4.09, 8.644], [0.011, 2.438, 11.76], [2.828, 7.73, 5.418], [3.059, 2.506, 7.247], [2.815, 0.906, 7.476], [7.799, 9.251, 10.146], [6.014, 10.401, 14.234], [7.867, 5.246, 17.592], [3.875, 8.812, 16.33], [3.954, 5.608, 17.375], [0.499, 5.757, 21.548], [5.783, 4.486, 12.356], [9.517, 9.567, 16.241], [0.542, 1.65, 17.852], [2.25, 8.421, 20.444], [7.498, 5.758, 21.548], [4.411, 3.414, 15.816], [1.991, 3.105, 18.002], [7.5, 7.01, 19.965], [5.832, 8.211, 18.391], [9.248, 8.421, 20.447], [5.602, 0.693, 16.805], [7.497, 4.286, 20.161], [5.745, 3.17, 20.45], [0.498, 9.536, 20.161], [9.247, 4.61, 21.976], [7.5, 0.505, 21.554], [7.496, 1.759, 19.973], [9.283, 8.231, 18.354], [0.498, 0.504, 21.555], [5.753, 9.858, 21.976], [2.248, 4.608, 21.978], [2.227, 6.364, 13.254], [0.846, 8.6, 16.279], [7.501, 9.538, 20.157], [6.278, 7.401, 16.036], [7.575, 7.191, 17.549], [7.337, 2.664, 17.095], [5.743, 1.802, 21.927], [7.524, 9.578, 16.92], [2.246, 7.05, 21.916], [5.799, 9.317, 15.841], [5.748, 7.053, 21.918], [3.997, 5.757, 21.546], [5.026, 1.782, 15.047], [3.995, 4.284, 20.158], [9.246, 9.856, 21.979], [9.25, 1.8, 21.927], [2.261, 10.147, 16.269], [9.253, 0.54, 17.866], [8.825, 7.317, 13.952], [2.246, 1.798, 21.929], [0.478, 7.25, 17.763], [5.746, 4.612, 21.972], [2.836, 4.259, 16.588], [4.069, 6.693, 13.859], [9.512, 3.204, 18.294], [2.246, 3.167, 20.453], [0.498, 7.009, 19.963], [3.998, 7.01, 19.963], [2.251, 9.855, 21.974], [7.152, 2.42, 14.076], [9.251, 7.051, 21.92], [3.332, 0.828, 15.119], [2.054, 0.368, 18.028], [0.498, 1.757, 19.971], [2.244, 8.01, 18.362], [7.246, 5.935, 13.904], [9.246, 3.169, 20.452], [4.087, 7.436, 17.821], [3.995, 1.758, 19.971], [5.751, 8.421, 20.444], [0.436, 0.655, 15.996], [4.0, 0.505, 21.554], [4.003, 9.537, 20.16], [0.915, 5.504, 17.045], [7.311, 0.898, 17.956], [0.498, 4.284, 20.161], [0.186, 5.072, 15.368], [3.379, 3.31, 11.497], [9.122, 7.287, 16.145], [6.646, 0.976, 12.872], [9.295, 3.96, 15.731], [8.784, 9.258, 14.47], [5.011, 2.071, 12.872], [5.6, 6.342, 12.952], [8.292, 0.943, 11.625], [7.434, 4.114, 13.447]]}, "structure_after_r2SCAN": {"cell_angstrom": [10.5, 10.5, 27.0], "elements": "O O O Si O Si O Si O O O Si Si O Si O Si O O Si O O O Si Si O O O Si Si O Si O Si O Si O Si O Si O O Si O Si O O O O Si O O O O O O O O O O Si O Si O Si O O O O O Si O O O O O Hf O Hf Hf Hf Hf O O O O Hf O O Hf O O Hf O O Hf O O Hf O O O Hf O O O O Hf O Hf Hf O O O Hf O Hf O Hf O Hf O O Hf O O O O O O O O O O Hf Hf O Hf O Hf O O Hf O Ga O O Ga O O O Ga O Ga", "tags": "0001011001011100000101101101110001101010100110110100101011000011010100011111211122112121222222122211211121212212221112121112222121121121221221121111111111", "positions_angstrom": [[5.747, 2.725, 7.365], [1.735, 3.892, 5.396], [0.318, 4.396, 7.543], [6.5, 2.82, 8.827], [6.294, 5.914, 7.225], [5.094, 3.462, 11.691], [2.087, 4.344, 9.523], [0.259, 4.372, 5.916], [9.318, 0.576, 5.135], [1.651, 8.317, 12.416], [5.131, 6.697, 5.129], [0.327, 8.899, 11.703], [0.699, 4.996, 8.957], [1.22, 4.869, 11.995], [8.843, 1.992, 5.795], [10.344, 5.91, 5.512], [7.461, 5.685, 8.327], [9.013, 8.357, 5.775], [1.593, 8.544, 7.499], [6.761, 8.073, 10.293], [6.5, 4.325, 5.174], [5.52, 8.754, 9.515], [0.261, 10.508, 12.019], [5.953, 2.95, 5.776], [1.458, 8.092, 9.046], [0.254, 6.74, 14.076], [3.918, 0.04, 8.362], [10.045, 4.586, 10.025], [10.264, 4.19, 11.588], [4.167, 8.929, 8.713], [9.634, 3.344, 5.305], [9.035, 6.769, 5.977], [1.346, 0.962, 8.167], [2.57, 4.72, 11.008], [6.419, 7.814, 11.832], [6.416, 5.857, 5.596], [0.429, 8.795, 10.069], [2.049, 9.017, 6.016], [7.182, 1.365, 9.123], [10.226, 0.905, 8.198], [7.202, 6.649, 9.607], [4.352, 7.884, 7.468], [3.193, 3.701, 6.124], [0.98, 6.563, 8.951], [8.859, 4.412, 17.196], [0.735, 9.336, 5.159], [2.941, 8.382, 9.618], [3.228, 6.122, 11.379], [9.304, 1.963, 7.364], [7.283, 0.331, 10.38], [8.743, 6.346, 7.549], [9.842, 10.011, 7.471], [9.097, 4.694, 12.492], [4.4, 3.028, 5.211], [9.493, 8.177, 12.266], [3.531, 5.275, 6.605], [5.645, 3.15, 10.182], [2.198, 5.064, 14.712], [7.236, 1.981, 5.46], [2.794, 10.474, 6.124], [9.833, 9.723, 5.871], [7.792, 6.409, 5.021], [9.952, 1.179, 11.321], [6.016, 0.365, 11.332], [3.943, 6.858, 6.232], [9.859, 1.038, 9.731], [7.516, 4.09, 8.644], [0.018, 2.599, 11.762], [2.828, 7.73, 5.418], [3.059, 2.506, 7.247], [2.815, 0.906, 7.476], [7.836, 9.333, 10.091], [6.315, 10.811, 14.271], [8.287, 5.871, 17.599], [4.354, 9.334, 16.301], [4.302, 6.233, 17.241], [0.968, 6.425, 21.506], [5.924, 4.766, 12.301], [9.987, 10.178, 16.175], [1.011, 2.274, 17.793], [2.719, 9.09, 20.402], [7.967, 6.426, 21.506], [4.884, 4.039, 15.693], [2.458, 3.73, 17.892], [7.968, 7.678, 19.923], [6.266, 8.772, 18.273], [9.717, 9.089, 20.404], [6.08, 1.246, 16.828], [7.966, 4.954, 20.119], [6.214, 3.838, 20.408], [0.966, 10.204, 20.119], [9.716, 5.278, 21.934], [7.969, 1.173, 21.512], [7.965, 2.427, 19.931], [9.776, 8.875, 18.344], [0.967, 1.172, 21.513], [6.222, 10.526, 21.934], [2.717, 5.276, 21.936], [2.347, 6.625, 13.129], [1.306, 9.191, 16.213], [7.97, 10.207, 20.115], [7.077, 8.013, 15.804], [8.087, 7.824, 17.559], [7.672, 3.293, 17.227], [6.212, 2.47, 21.885], [8.031, 10.157, 16.965], [2.715, 7.718, 21.874], [6.294, 9.835, 15.904], [6.217, 7.721, 21.876], [4.466, 6.426, 21.504], [5.483, 2.32, 15.106], [4.464, 4.952, 20.116], [9.715, 10.524, 21.937], [9.719, 2.468, 21.885], [2.736, 10.714, 16.29], [9.706, 1.219, 17.802], [8.97, 7.723, 14.118], [2.714, 2.466, 21.887], [0.917, 7.842, 17.678], [6.214, 5.28, 21.93], [3.256, 4.822, 16.424], [4.169, 6.939, 13.805], [9.95, 3.857, 18.292], [2.715, 3.835, 20.411], [0.967, 7.677, 19.921], [4.467, 7.678, 19.921], [2.72, 10.524, 21.932], [7.357, 2.781, 14.074], [9.72, 7.719, 21.878], [3.729, 1.449, 15.181], [2.49, 0.986, 18.033], [0.967, 2.426, 19.929], [2.666, 8.683, 18.321], [7.398, 6.246, 13.907], [9.715, 3.838, 20.41], [4.456, 8.006, 17.826], [4.464, 2.427, 19.929], [6.22, 9.09, 20.402], [0.924, 1.248, 15.968], [4.469, 1.173, 21.512], [4.472, 10.206, 20.118], [1.363, 6.101, 16.946], [7.773, 1.469, 17.987], [0.967, 4.952, 20.119], [0.498, 5.512, 15.376], [3.5, 3.553, 11.553], [9.668, 7.828, 16.22], [6.752, 1.243, 12.785], [9.606, 4.431, 15.753], [9.172, 9.728, 14.5], [5.229, 2.36, 12.867], [5.741, 6.598, 12.973], [8.316, 1.075, 11.599], [7.584, 4.463, 13.416]]}, "run_times": ["melt and quench of 2 cells with the learned potential PET-MAD, 64 runs (154 atoms): 1,950 to 4,652 s each on 4 vCPUs (AMD EPYC, Intel Xeon).", "r²SCAN relaxation, 128 runs (154 atoms): 86 to 663 s each on 16 vCPUs (AMD EPYC, Intel Xeon).", "HSE06 single point, 4 runs (154 atoms): 330 to 685 s each on 16 vCPUs (AMD EPYC, Intel Xeon)."]}